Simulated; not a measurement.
{"material": "amorphous Zr₅₉B₂₃Al₁₈", "family": "amorphous metals", "design": {"base": "Zr", "second": "Al", "second_percent": 18, "third": "B", "third_percent": 23, "fourth": null, "fourth_percent": 0}, "nominal_atomic_percent": {"Al": 18.0, "B": 23.0, "Zr": 59.0}, "method": "One cell of this glass, which learned potentials quenched from the melt and DFT then relaxed. One cell's values scatter about the glass's. So fast a quench leaves more disorder than a real glass has, and the composition may really crystallise or unmix. VASP then calculated the cells in r²SCAN at one k-point, without spin. A cell counts as relaxed if no force is over 0.15 eV/Å. For the moduli, our DFT code relaxed the atoms of this cell further, to a tolerance of 0.01 eV/Å, in r²SCAN at one k-point, at VASP's volume and with spin treated as in VASP. Atoms moved by up to 0.70 Å, so the moduli are of a slightly different structure from the other values'. Our DFT code then relaxed the atoms again under each of six strains, at ±1%. A cell gives no moduli if an atom then moves by over 0.15 Å. One k-point is coarse for a metal, so a finer mesh could move the moduli either way. The moduli are Voigt's averages, an upper bound. Neighbours are counted within the mean of their solid-angle shells (but within 0.4 Å of the sum of their covalent radii for a pair of B or P with B, Si, P or Ge), and their means are over the atoms. The mean bond length averages each kind of bond's median. The formation energy is from the elements' crystals and molecules, whose runs had their own cutoff and k-meshes, with no correction.", "check_against_measurements": {"summary": "Against measurements on amorphous metals, this method's mean error, and its root-mean-square error in a change, were: density 3% high and 9% (31 cases); Young's modulus 9% low and 17% (58 cases, and 2 with no value). Over amorphous materials of all sorts, they were 1% high and 2% for 50 bond lengths, and 1% high and 13% for 53 coordination numbers. No formation energy or thermal conductivity was compared. Magnetisations were compared almost only for alloys rich in Fe, Co and Ni. The spins start parallel, so a dilute alloy can keep a moment here and really be no ferromagnet, as Co₄₅Y₅₅ did, with 0.12 T. Moduli for which DFT relaxed the atoms under strain, as here, weren't compared with measurements. In those that were, a learned potential proposed how the atoms shift, which relaxes them less fully, and so gives stiffer values. So this record's method is probably further below measured moduli, on average, than that comparison shows.", "properties": {"density": {"bar": "missed, with an error in a change of 9%, against a bar of 5.5% and 80% for predicting no change", "least_change_taken_as_resolved": "10%"}, "Young's modulus": {"bar": "unchecked", "least_change_taken_as_resolved": "22%"}}}, "atoms_in_the_cell": {"Al": 18, "B": 24, "Zr": 60}, "density_g_per_cm3": 5.636, "youngs_modulus_gpa": 96.525, "mean_coordination": 11.471, "mean_bond_length_angstrom": 2.915, "formation_energy_ev_per_atom": -0.291, "bulk_modulus_gpa": 107.682, "shear_modulus_gpa": 35.734, "failures": [], "structure_from_the_learned_potential": {"cubic_cell_side_angstrom": 12.25, "positions_angstrom": {"Al": [[8.268, 4.239, 11.361], [9.991, 7.744, 5.241], [4.873, 8.79, 7.045], [7.333, 6.529, 10.438], [10.15, 4.871, 4.815], [8.609, 0.944, 3.005], [6.374, 1.959, 6.532], [3.806, 10.619, 0.166], [11.667, 11.813, 7.008], [4.046, 6.563, 0.323], [3.469, 11.718, 4.515], [1.982, 1.396, 2.762], [9.659, 7.855, 9.792], [9.534, 9.445, 7.553], [8.545, 9.595, 11.601], [11.243, 6.5, 7.401], [10.957, 5.519, 11.962], [11.679, 3.824, 6.782]], "B": [[11.17, 0.18, 10.601], [6.3, 11.551, 9.301], [1.56, 9.258, 9.095], [6.695, 7.689, 2.069], [0.035, 4.292, 10.7], [4.968, 10.191, 5.26], [12.112, 3.063, 9.622], [1.789, 10.766, 9.873], [3.625, 8.622, 1.236], [6.471, 8.169, 3.692], [8.233, 1.361, 5.452], [8.751, 2.87, 9.657], [0.748, 8.762, 3.866], [11.923, 10.995, 1.6], [3.925, 5.245, 7.758], [0.344, 6.979, 0.193], [5.168, 8.501, 4.766], [1.54, 5.254, 3.195], [6.738, 12.199, 2.044], [5.594, 2.974, 2.333], [6.38, 1.496, 2.848], [5.205, 1.731, 11.697], [5.251, 4.451, 3.439], [5.122, 2.993, 0.64]], "Zr": [[10.495, 1.692, 8.44], [1.916, 5.49, 11.448], [0.917, 11.978, 12.014], [8.837, 12.075, 10.114], [5.114, 9.954, 2.726], [11.331, 8.977, 0.194], [8.029, 6.409, 3.646], [0.41, 3.446, 4.045], [4.451, 0.789, 1.572], [1.741, 7.307, 2.074], [1.906, 10.336, 2.2], [8.244, 6.617, 7.306], [4.631, 6.789, 9.524], [5.008, 11.766, 7.247], [8.713, 3.464, 6.988], [6.395, 11.55, 11.793], [8.168, 12.017, 7.311], [5.848, 8.5, 12.159], [4.544, 6.824, 3.063], [11.627, 10.327, 9.581], [3.335, 4.075, 1.933], [1.607, 1.656, 6.157], [8.75, 7.069, 0.668], [0.405, 3.851, 1.221], [2.334, 7.374, 7.687], [9.649, 3.873, 1.937], [2.971, 4.754, 5.365], [2.169, 10.86, 7.371], [2.805, 8.829, 4.977], [0.012, 9.082, 6.428], [6.49, 12.104, 4.536], [7.972, 9.828, 2.315], [5.546, 6.115, 5.944], [4.128, 9.795, 9.583], [7.33, 2.019, 0.623], [10.673, 2.376, 11.424], [11.453, 1.023, 2.329], [4.722, 3.955, 10.744], [10.521, 1.742, 5.212], [2.015, 8.687, 11.472], [7.377, 3.317, 4.119], [7.052, 9.244, 9.045], [4.373, 2.27, 4.419], [3.801, 0.38, 10.155], [9.867, 11.82, 0.535], [6.546, 4.512, 8.528], [0.089, 7.125, 9.942], [6.377, 5.122, 1.181], [0.509, 11.435, 4.435], [10.187, 4.774, 9.318], [7.381, 9.255, 5.587], [9.701, 11.172, 4.897], [10.907, 9.355, 3.066], [3.947, 2.768, 7.825], [0.98, 0.939, 9.183], [0.576, 6.556, 5.019], [6.592, 1.691, 9.503], [1.547, 4.468, 8.574], [11.224, 6.431, 2.483], [1.962, 2.627, 11.308]]}}, "structure_relaxed_by_dft": {"cubic_cell_side_angstrom": 12.236, "positions_angstrom": {"Al": [[8.165, 4.192, 11.32], [10.026, 7.782, 5.261], [5.03, 8.678, 7.029], [7.107, 6.445, 10.463], [10.199, 4.875, 4.861], [8.639, 1.0, 3.042], [6.288, 1.995, 6.618], [3.816, 10.622, 0.181], [11.663, 11.787, 7.024], [4.004, 6.526, 0.291], [3.501, 11.677, 4.539], [1.988, 1.38, 2.939], [9.61, 7.866, 9.814], [9.54, 9.499, 7.578], [8.514, 9.565, 11.636], [11.271, 6.346, 7.275], [11.049, 5.504, 11.888], [11.59, 3.678, 6.917]], "B": [[11.117, 0.205, 10.623], [6.31, 11.551, 9.35], [1.567, 9.273, 9.031], [6.82, 7.58, 2.008], [0.025, 4.317, 10.443], [5.073, 10.14, 5.221], [11.979, 3.135, 9.301], [1.808, 10.794, 9.829], [3.638, 8.636, 1.267], [6.534, 8.136, 3.6], [8.213, 1.438, 5.649], [8.705, 2.854, 9.616], [0.83, 8.838, 3.885], [11.922, 10.922, 1.52], [3.885, 5.344, 7.457], [0.416, 7.053, 0.042], [5.279, 8.481, 4.703], [1.498, 5.228, 3.148], [6.736, 12.172, 2.114], [5.548, 2.941, 2.418], [6.371, 1.485, 2.909], [5.235, 1.729, 11.744], [5.095, 4.39, 3.531], [5.137, 2.955, 0.747]], "Zr": [[10.334, 1.581, 8.399], [1.828, 5.361, 11.544], [0.906, 12.004, 11.971], [8.793, 12.021, 10.122], [5.186, 10.011, 2.72], [11.233, 8.898, 0.12], [8.167, 6.42, 3.623], [0.395, 3.44, 4.121], [4.425, 0.786, 1.626], [1.698, 7.325, 2.035], [1.911, 10.384, 2.211], [8.255, 6.702, 7.316], [4.399, 6.697, 9.443], [5.039, 11.66, 7.231], [8.611, 3.55, 6.966], [6.402, 11.558, 11.844], [8.044, 11.992, 7.384], [5.821, 8.468, 12.186], [4.532, 6.878, 3.011], [11.631, 10.308, 9.593], [3.3, 4.048, 1.947], [1.506, 1.699, 6.267], [8.735, 6.982, 0.562], [0.373, 3.634, 1.238], [2.372, 7.443, 7.55], [9.667, 3.827, 1.959], [3.006, 4.779, 5.201], [2.153, 10.967, 7.357], [2.905, 8.856, 4.964], [0.046, 9.06, 6.452], [6.558, 12.119, 4.62], [8.025, 9.81, 2.312], [5.59, 6.07, 5.813], [4.123, 9.754, 9.518], [7.341, 2.015, 0.7], [10.662, 2.397, 11.322], [11.492, 0.896, 2.367], [4.879, 4.065, 10.944], [10.467, 1.783, 5.187], [2.02, 8.74, 11.449], [7.307, 3.341, 4.178], [7.044, 9.177, 9.108], [4.317, 2.2, 4.518], [3.775, 0.314, 10.148], [9.851, 11.818, 0.535], [6.46, 4.554, 8.451], [0.126, 7.102, 9.8], [6.407, 5.098, 1.341], [0.546, 11.362, 4.506], [10.082, 4.816, 9.284], [7.441, 9.238, 5.527], [9.699, 11.18, 4.928], [10.979, 9.309, 3.04], [3.88, 2.865, 7.979], [0.896, 0.961, 9.229], [0.577, 6.636, 4.932], [6.524, 1.734, 9.555], [1.514, 4.647, 8.433], [11.253, 6.341, 2.354], [2.085, 2.681, 11.144]]}}, "run_times": ["tight r²SCAN relaxation in our DFT code, 6 runs (98 to 102 atoms): 30 to 93 s each on 16 vCPUs (AMD EPYC, Intel Xeon).", "r²SCAN relaxations in our DFT code at a strain of each sign, 12 runs (98 to 102 atoms): 36 to 182 s each on 16 vCPUs (AMD EPYC, Intel Xeon)."]}